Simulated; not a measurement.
{"series": "added X (10.5 per nm², or 3/4 for each (1×1) cell of the unreconstructed face), on bare Rh(100)", "what_changes": "the halogen X", "about": "These values are gathered from the members' own records, and the series may have further members that aren't given here. A pair of members is compared in the methods that have both. The methods disagree on it if two put it in opposite orders, each by more than any stated margin, and it's otherwise too close to tell if one is within that margin. Signs are counted likewise. A percentage is null where the mean size is within the margin. Agreement between methods doesn't show that they're right.", "quantities": [{"quantity": "the mean energy of 1/2 X₂(g) → X(surface), in eV", "methods_and_checks": ["r²SCAN+rVV10, on the lowest structures that a search on learned potentials and DFT's relaxations found. A mean or a change counts from the starting surface. RPBE and rev-vdW-DF2 are single points on the r²SCAN+rVV10 structures and lattice, and of those only rev-vdW-DF2 has dispersion. The cell keeps the untreated lattice, so a modified layer can be strained. Energies have no zero-point, thermal or spin–orbit terms, and none is a barrier. Against measurements, r²SCAN+rVV10 overbound atoms on metals by a mean 12% of their bonds (28% for halogens), where RPBE erred by 5%, and its shifts of levels were off by 38%. Both missed our marks."], "agreement": {"margin": 0.03, "all methods": {"on_each_pair's_order": {"agree": 5, "disagree": 0, "too_close_to_tell": 1}}, "RPBE against r²SCAN+rVV10": {"on_each_pair's_order": {"agree": 5, "disagree": 0, "too_close_to_tell": 1}, "mean_difference": 0.813, "mean_absolute_difference_as_percent_of_the_mean_size": 37.8}, "rev-vdW-DF2 against r²SCAN+rVV10": {"on_each_pair's_order": {"agree": 5, "disagree": 0, "too_close_to_tell": 1}, "mean_difference": 0.272, "mean_absolute_difference_as_percent_of_the_mean_size": 12.7}}}, {"quantity": "the change of the work function, in eV", "methods_and_checks": [{"for": ["F", "Cl"], "about": "r²SCAN+rVV10, on the lowest structures that a search on learned potentials and DFT's relaxations found. A mean or a change counts from the starting surface. RPBE and rev-vdW-DF2 are single points on the r²SCAN+rVV10 structures and lattice, and of those only rev-vdW-DF2 has dispersion. The cell keeps the untreated lattice, so a modified layer can be strained. Energies have no zero-point, thermal or spin–orbit terms, and none is a barrier. Against measurements, r²SCAN+rVV10 overbound atoms on metals by a mean 12% of their bonds (28% for halogens), where RPBE erred by 5%, and its shifts of levels were off by 38%. Both missed our marks."}, {"for": ["Br", "I"], "about": "r²SCAN+rVV10, on the lowest structures that a search on learned potentials and DFT's relaxations found. A mean or a change counts from the starting surface. RPBE and rev-vdW-DF2 are single points on the r²SCAN+rVV10 structures and lattice, and of those only rev-vdW-DF2 has dispersion. The cell keeps the untreated lattice, so a modified layer can be strained. Energies have no zero-point, thermal or spin–orbit terms, and none is a barrier. Against measurements, r²SCAN+rVV10 overbound atoms on metals by a mean 12% of their bonds (28% for halogens), where RPBE erred by 5%, and its shifts of levels were off by 38%. Both missed our marks. A rebuilt layer's shift of levels depends on the structure that its search ended in, which all the methods share. In 76 such layers a second search moved it by a mean 22% (0.24 eV) in r²SCAN+rVV10, and by up to 2 eV, with a change of sign. It moved 78 plain overlayers' shifts by a mean 4%, and seven of those by 0.05 to 0.5 eV."}], "agreement": {"margin": 0.03, "all methods": {"on_each_pair's_order": {"agree": 5, "disagree": 0, "too_close_to_tell": 1}}, "RPBE against r²SCAN+rVV10": {"on_each_pair's_order": {"agree": 6, "disagree": 0}, "mean_difference": -0.0775, "mean_absolute_difference_as_percent_of_the_mean_size": 7.7}, "rev-vdW-DF2 against r²SCAN+rVV10": {"on_each_pair's_order": {"agree": 5, "disagree": 0, "too_close_to_tell": 1}, "mean_difference": -0.232, "mean_absolute_difference_as_percent_of_the_mean_size": 23.0}}}, {"quantity": "the energy to take off Rh(g), in eV", "methods_and_checks": ["r²SCAN+rVV10. Each value is one local removal from the lowest structure that a search found, with ligands from within 5 Å. What stays behind was only relaxed, so a value is an upper bound, and can jump by several eV between members with the atom that was within reach and how well its hole heals. All the methods share those structures, so their agreement doesn't make such a jump a trend in etching. None has been checked against a measurement. RPBE and rev-vdW-DF2 are single points on the r²SCAN+rVV10 structures and lattice, and of those only rev-vdW-DF2 has dispersion. The cell keeps the untreated lattice, so a modified layer can be strained. Energies have no zero-point, thermal or spin–orbit terms, and none is a barrier."], "agreement": {"margin": 0.03, "all methods": {"on_each_pair's_order": {"agree": 0, "disagree": 0, "too_close_to_tell": 1}}, "RPBE against r²SCAN+rVV10": {"on_each_pair's_order": {"agree": 0, "disagree": 0, "too_close_to_tell": 1}, "mean_difference": -1.06, "mean_absolute_difference_as_percent_of_the_mean_size": 17.5}, "rev-vdW-DF2 against r²SCAN+rVV10": {"on_each_pair's_order": {"agree": 0, "disagree": 0, "too_close_to_tell": 1}, "mean_difference": 0.285, "mean_absolute_difference_as_percent_of_the_mean_size": 4.7}}}, {"quantity": "the energy to take off RhX₃(g), in eV"}, {"quantity": "the energy to take off RhX₄(g), in eV", "methods_and_checks": ["r²SCAN+rVV10. Each value is one local removal from the lowest structure that a search found, with ligands from within 5 Å. What stays behind was only relaxed, so a value is an upper bound, and can jump by several eV between members with the atom that was within reach and how well its hole heals. All the methods share those structures, so their agreement doesn't make such a jump a trend in etching. None has been checked against a measurement. RPBE and rev-vdW-DF2 are single points on the r²SCAN+rVV10 structures and lattice, and of those only rev-vdW-DF2 has dispersion. The cell keeps the untreated lattice, so a modified layer can be strained. Energies have no zero-point, thermal or spin–orbit terms, and none is a barrier."], "agreement": {"margin": 0.03, "all methods": {"on_each_pair's_order": {"agree": 1, "disagree": 0}}, "RPBE against r²SCAN+rVV10": {"on_each_pair's_order": {"agree": 1, "disagree": 0}, "mean_difference": -2.06, "mean_absolute_difference_as_percent_of_the_mean_size": 90.5}, "rev-vdW-DF2 against r²SCAN+rVV10": {"on_each_pair's_order": {"agree": 1, "disagree": 0}, "mean_difference": -0.16, "mean_absolute_difference_as_percent_of_the_mean_size": 7.0}}}]}